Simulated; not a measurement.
{"formula": "Ca2Al2Hf2O9", "space_group": "Pbcn", "property": "point defect", "of": {"defect": "Hf on Al's site"}, "method": {"name": "r²SCAN supercell at one k-point, searched from several starting structures in PBEsol, relaxed in VASP, given its energies by single points in our DFT code, corrected for its size, and set against HSE06's band edges", "program": "VASP 6.6.1 for the supercells' structures, with our DFT code for their energies, our DFT code for the band edges and the permittivity, and pydefect 0.10.1 for the correction", "known_error": "This sort of defect wasn't checked systematically, but donors' levels deeper than 0.1 eV were 0.4 eV from measured ones on average, and anion vacancies' 0.6 eV; formation energies were 0.5 eV off for Schottky and Frenkel pairs, nearly all in halides, and a like calculation of neutral oxygen vacancies was 0.8 eV off. All those tests but the oxygen vacancies' had VASP's energies for the supercells, and not our DFT code's. The cells weren't relaxed again in our DFT code, which would usually change the energies only slightly. A capture's relaxation and emission peak are more sensitive to that."}, "notes": ["Charges from +1 to −3 were calculated, in a supercell of 120 atoms whose images lie 10.6 Å apart. There, at one mean-value k-point, away from Γ, VASP relaxed 19 defect structures with PBEsol, and then, with r²SCAN, the best at each charge that the defect held. A relaxation stops, often at its first step in the second functional, once it is predicted to gain under 4 meV more in the first or 8 meV in the second, and that gain is counted. One that runs out of steps may have up to 50 meV left. The size correction (after Kumagai and Oba) uses a static permittivity of 10.1 to 13.8 by axis.", "Where Hf has a partly filled d or f shell, its levels are less sure, since r²SCAN misplaces such a shell.", "The remaining notes are on the crystal's structure and ground state.", "The gap in r²SCAN is typically 20 to 30% too narrow, by our tests."], "structure": {"cell": {"a": 9.074, "b": 5.53, "c": 14.904}, "sites": [["Ca", "8d", 0.0643, 0.1392, 0.1442], ["Al", "8d", 0.1586, 0.3073, 0.528], ["Hf", "8d", 0.1537, 0.3587, 0.8326], ["O", "4c", 0, 0.4816, 0.25], ["O", "8d", 0.0125, 0.2318, 0.9266], ["O", "8d", 0.1636, 0.3108, 0.4095], ["O", "8d", 0.1645, 0.0309, 0.7724], ["O", "8d", 0.2279, 0.4227, 0.0723]], "relaxed_in": "r²SCAN", "starting_structure": "a guess, made by putting other elements into another crystal's structure, and relaxing or resizing it with learned potentials"}, "values": {"host_band_gap_eV": 6.84, "stable_charges": [1, 0, -1, -2, -3], "transition_levels": [{"charges": "+1/0", "above_valence_band_eV": 5.71, "below_conduction_band_eV": 1.13}, {"charges": "0/-1", "above_valence_band_eV": 5.83, "below_conduction_band_eV": 1.01}, {"charges": "-1/-2", "above_valence_band_eV": 5.99, "below_conduction_band_eV": 0.85}, {"charges": "-2/-3", "above_valence_band_eV": 6.51, "below_conduction_band_eV": 0.34}], "formation_energy_with_fermi_level_at_valence_band_top_eV": {"+1": -3.14, "0": 2.57, "-1": 8.41, "-2": 14.4, "-3": 20.91}, "formation_energy_with_fermi_level_in_mid_gap_eV": 0.28, "growth_for_these_energies": {"favours_the_defect": "most", "chemical_potentials_from_elements_at_0_K_eV": {"Hf": -0.77, "Al": -0.38}, "in_equilibrium_with": ["solid CaHfO₃ from the Materials Project", "solid HfAl₂ from the Materials Project", "solid HfO₂ from the Materials Project"]}, "opposite_growth": {"chemical_potentials_from_elements_at_0_K_eV": {"Hf": -9.41, "Al": -6.62}, "in_equilibrium_with": ["O₂ gas at 1000 K and 1 bar", "solid CaAl₂O₄ from the Materials Project"], "adds_to_formation_energy_eV": 2.4}, "unpaired_electrons": {"+1": 0, "0": 1, "-1": 0, "-2": 1, "-3": 0}, "capture_of_a_carrier": {"charge_before": 0, "captures": "hole", "zero_phonon_line_eV": 5.71, "relaxation_energy_eV": null, "mean_phonon_energy_meV": null, "huang_rhys_factor": null, "classical_barrier_to_nonradiative_capture_eV": null, "emission_peak_if_radiative_eV": null, "emission_width_at_300_K_eV": null}}, "ground_state": {"method": "r²SCAN", "program": "our DFT code", "energy_above_hull_meV_per_atom": 0, "magnetic_order": "none"}, "notes_on_the_results": {"notes": ["Aligned by the mean electrostatic potential, HSE06's valence-band top lies 0.75 eV below r²SCAN's, and its conduction-band bottom 0.37 eV above r²SCAN's, whose gap is 5.72 eV with the supercell's settings. These values leave out spin–orbit coupling, which hardly changes the ground state's gap. Unless it is said below, a deep level stays put while those edges move, so its depth changes by that edge's shift.", "The formation energies and levels are from single points in our DFT code with r²SCAN, at the same k-point, on the structures that VASP relaxed: the perfect cell's and the defect's at charges of +1, 0, −1, −2 and −3. The elements' energies are our DFT code's too, as the chemical potentials are. The structures, the spins, the orbitals that decide which states count and the relaxation that follows a capture are VASP's. So are r²SCAN's own gap and band edges above, and the energy by which the perfect crystal traps a carrier, which therefore compares only roughly with the energies here.", "At a charge of +1, it has 5 O at 1.93 to 2.32 Å, where Al had 4 O at 1.76 Å, and lies 0.3 Å off the site. At a charge of 0, with one unpaired electron and 70% of the atoms' spin on two Hf, it has 4 O at 1.96 to 2.02 Å, where Al had 4 O at 1.76 Å, and lies 0.4 Å off the site. At a charge of −1, it has 4 O at 1.98 to 2.02 Å, where Al had 4 O at 1.76 Å, and lies 0.3 Å off the site. At a charge of −2, with one unpaired electron and 66% of the atoms' spin on two Hf, it has 4 O at 1.97 to 2.10 Å, where Al had 4 O at 1.76 Å, and lies 0.3 Å off the site, and one O atom has moved 0.8 Å off its site. At a charge of −3, it has 4 O at 2.00 to 2.10 Å, where Al had 4 O at 1.76 Å, and lies 0.3 Å off the site, and one O atom has moved 0.9 Å off its site.", "At a charge of 0 the defect can capture a hole from the valence-band top, which frees 5.71 eV. The energy that the atoms then give to phonons is too sensitive to the small forces that were left on the initial structure, so it isn't given, and nor is what follows from it. Any error in HSE06's gap passes into these energies. Transitions within Hf's own d or f shells weren't calculated. The hole is taken from its band's edge, though by this method it first traps itself in this crystal, by 0.85 eV, which would lower the zero-phonon line by as much.", "O₂ is taken as no richer than at 1000 K and 1 bar, and all else is at 0 K. With the Fermi level less than 3.14 eV above the valence-band top its energy is below zero, so it would form until it had pushed the Fermi level back.", "The level (−2/−3) lies inside r²SCAN's own conduction band, and would leave the gap if it moved with that edge to HSE06's. By this method, the last electron at a charge of −2 and −3 is bound hardly more deeply, if at all, than one that traps itself in the perfect crystal, which gains 0.68 eV with its self-interaction avoided. So it may belong or pass to the host, and those charges may not be stable. The charges 0 and −1 are stable by 0.08 eV at most, which is within this method's error, so they may not all be stable. Each charge's spin was chosen at a k-point that splits degenerate levels, and in PBEsol unless another came close there, so a higher one may be the true one. Only the nearest neighbours are listed, so longer bonds may be left out. HSE06 often makes so wide a gap too narrow, by a few tenths of an eV or, in the widest, by over 2 eV, so levels may lie further from one edge or both than is given, and one just inside the true gap may be missed. The edges' error also passes into the formation energies of charged states, and of those with a shallow or localised carrier."]}, "run_times": {"this_property": ["Our DFT code, HSE06 single point with band energies (60 atoms, 8 k-points, bands at 2 k-points): 2.5 min on 32 vCPUs (AMD EPYC).", "Our DFT code, r²SCAN single point with band energies (60 atoms, 30 k-points, bands at 4 k-points): 24 s on 16 vCPUs (Intel Xeon).", "Our DFT code, r²SCAN DFPT Γ-point phonons, permittivity and Born charges with their ground state (60 atoms, 12 k-points, further k-points of its own for the field's response): 6.5 min on 16 vCPUs (Intel Xeon).", "pydefect, finite-size charge corrections, 22 runs: 2 to 4 s each on 4 vCPUs, summing to 54 s.", "Our DFT code, r²SCAN single point, 6 runs (120 atoms, 1 k-point): from 43 s to 5.5 min (spin-polarised) on 4 vCPUs, summing to 13 min.", "Its runs, timed or not, include those on the perfect crystal, and any on an element, but not those behind its hull of competing phases."]}}